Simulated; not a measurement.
{"material": "amorphous Si₃₃S₆₇", "family": "infrared chalcogenide glasses", "design": {"base": "S", "second": "Si", "second_percent": 33, "third": null, "third_percent": 0, "fourth": null, "fourth_percent": 0}, "nominal_atomic_percent": {"S": 67.0, "Si": 33.0}, "method": "One cell of this glass, which learned potentials quenched from the melt and DFT then relaxed. One cell's values scatter about the glass's. The melts were cooled under a load, which was chosen to bring six trial glasses near their measured densities. So fast a quench leaves more disorder than a real glass has, and the composition may really crystallise or unmix. VASP then calculated the cells in r²SCAN+rVV10 at one k-point, without spin. A learned potential proposes how the ions follow a strain or a field, and directions in which it slides are pinned. That can leave one cell's modulus a fifth too high. The moduli are Voigt's averages, an upper bound. Neighbours are counted within 0.4 Å of the sum of their covalent radii but not across four-membered rings, and their means are over the atoms. The mean bond length averages each kind of bond's median. The formation energy is from the elements' crystals and molecules, with no correction. The electrons' responses are plain r²SCAN's. The spectrum is of independent electrons on a finer mesh, with the empty bands raised by HSE06's shift. Tauc's line is fitted where α is 100,000 to 400,000 per cm. The index is at 1550 nm, from that spectrum alone. The index leaves out the defects' absorption, below the Tauc gap or under 0.25 eV in r²SCAN. A nearly gapless cell's index can be a fifth from the others'.", "check_against_measurements": {"summary": "Against measurements on chalcogenide films and glasses, this method's mean error, and its root-mean-square error in a change, were: density 3% low and 4% (32 cases, and 1 with no value); Young's modulus 14% low and 20% (32 cases); index 7% high and 11% (18 cases); dielectric constant κ 4% high and 24% (8 cases, and 2 with no value); Tauc gap 22% low and 29% (27 cases). Over amorphous materials of all sorts, they were 1% high and 2% for 50 bond lengths, and 1% high and 13% for 53 coordination numbers. Between like materials the Tauc gap did no better than predicting no change. There were too few cases to judge dielectric constant κ. No formation energy or thermal conductivity was compared.", "properties": {"density": {"bar": "met", "least_change_taken_as_resolved": "10%"}, "Young's modulus": {"bar": "missed, with an error in a change of 20%, against a bar of 13% and 44% for predicting no change", "least_change_taken_as_resolved": "22%"}, "refractive index": {"bar": "missed, with an error in a change of 11%, against a bar of 3.5% and 22% for predicting no change", "least_change_taken_as_resolved": "13%"}, "mean bond length": {"bar": "missed, with an error in a change of 2.7% among films, against a bar of 2% and 22% for predicting no change", "least_change_taken_as_resolved": "4%"}, "mean coordination number": {"bar": "missed, with an error in a change of 13% (15% among films), against a bar of 10% and 69% for predicting no change", "least_change_taken_as_resolved": "17%"}}, "failed": {"Tauc gap, between like materials": "an error in a change of 29%, against a bar of 9% and 24% for predicting no change"}}, "atoms_in_the_cell": {"S": 67, "Si": 33}, "density_g_per_cm3": 1.74, "youngs_modulus_gpa": 8.74, "mean_coordination": 2.66, "mean_bond_length_angstrom": 2.135, "formation_energy_ev_per_atom": -0.609, "static_dielectric_constant": 4.658, "refractive_index": 1.828, "tauc_gap_ev": 3.691, "bulk_modulus_gpa": 9.234, "shear_modulus_gpa": 3.256, "electronic_dielectric_constant": 3.421, "hse06_gap_between_levels_at_gamma_ev": 2.137, "failures": [], "structure_from_the_learned_potential": {"cubic_cell_side_angstrom": 14.202, "positions_angstrom": {"S": [[7.877, 11.731, 13.018], [13.509, 3.624, 6.447], [8.428, 7.763, 6.041], [0.723, 8.113, 9.843], [11.273, 3.144, 3.007], [6.792, 2.379, 4.792], [2.06, 12.147, 7.062], [0.788, 7.51, 1.203], [13.108, 5.331, 9.406], [2.809, 0.172, 9.416], [5.294, 12.394, 8.907], [6.0, 5.396, 10.597], [0.8, 6.97, 6.669], [4.063, 7.922, 11.109], [5.285, 13.894, 12.065], [4.799, 2.793, 13.13], [13.365, 10.959, 12.783], [2.314, 5.558, 11.842], [11.03, 13.646, 14.117], [9.329, 9.892, 8.75], [1.648, 10.104, 7.087], [8.601, 11.978, 2.257], [6.107, 8.208, 8.381], [13.273, 11.218, 9.143], [9.308, 6.664, 9.134], [12.909, 8.556, 3.924], [11.662, 8.511, 11.096], [2.118, 10.691, 0.699], [13.216, 2.063, 0.652], [2.581, 4.022, 6.37], [5.446, 3.992, 2.168], [9.786, 3.185, 6.29], [1.935, 8.802, 3.965], [12.099, 8.222, 7.621], [10.691, 10.167, 0.229], [4.343, 8.543, 1.655], [13.769, 12.942, 1.566], [2.286, 0.436, 0.651], [8.567, 4.929, 3.162], [6.383, 12.984, 4.607], [8.157, 0.149, 7.064], [5.861, 1.851, 9.729], [0.985, 1.629, 3.356], [13.578, 1.866, 9.358], [10.666, 11.853, 11.184], [7.547, 8.516, 11.542], [5.281, 6.119, 13.888], [8.159, 1.958, 12.26], [6.506, 9.659, 4.023], [9.567, 8.622, 3.14], [11.166, 5.982, 5.2], [13.693, 3.845, 12.231], [0.575, 5.315, 3.7], [9.88, 4.232, 13.964], [9.398, 11.212, 5.713], [1.898, 3.962, 0.703], [2.408, 10.942, 10.311], [5.124, 12.105, 1.693], [4.73, 10.462, 12.84], [9.631, 0.204, 4.2], [11.439, 6.416, 1.612], [8.096, 1.734, 1.523], [2.143, 2.079, 11.764], [2.178, 12.581, 3.796], [7.39, 9.064, 0.636], [2.122, 4.13, 8.41], [13.663, 0.005, 12.105]], "Si": [[8.366, 13.048, 5.332], [10.693, 8.315, 9.235], [4.23, 10.436, 0.703], [0.894, 10.079, 9.079], [8.208, 8.206, 8.11], [0.041, 1.938, 11.414], [6.079, 1.645, 11.851], [2.255, 8.916, 1.855], [8.063, 3.085, 14.049], [13.097, 0.057, 0.034], [4.4, 5.983, 11.914], [12.344, 10.578, 10.943], [8.682, 10.753, 0.523], [1.362, 13.832, 2.472], [5.964, 4.15, 0.063], [3.131, 12.346, 8.882], [8.473, 9.477, 4.799], [6.765, 9.907, 12.97], [4.847, 14.183, 9.988], [14.188, 3.714, 8.467], [1.552, 3.825, 12.804], [1.097, 2.062, 1.306], [13.735, 7.087, 8.383], [0.778, 5.027, 5.795], [10.342, 4.623, 1.775], [11.232, 7.356, 3.544], [0.446, 7.44, 3.316], [6.005, 7.569, 10.404], [11.401, 11.755, 13.189], [6.652, 11.559, 3.039], [10.249, 4.225, 4.523], [8.656, 1.526, 5.532], [7.208, 3.092, 2.869]]}}, "structure_relaxed_by_dft": {"cubic_cell_side_angstrom": 14.318, "positions_angstrom": {"S": [[7.908, 11.636, 13.07], [13.552, 3.719, 6.565], [8.549, 7.897, 6.068], [0.737, 8.194, 9.939], [11.313, 3.266, 2.942], [6.84, 2.441, 4.74], [2.106, 12.236, 7.197], [0.853, 7.515, 1.284], [13.284, 5.417, 9.544], [2.792, 0.123, 9.618], [5.302, 12.479, 9.141], [5.933, 5.358, 10.69], [0.814, 7.019, 6.77], [4.074, 7.943, 11.032], [5.327, 14.023, 12.272], [4.795, 2.817, 13.294], [13.481, 11.006, 12.897], [2.248, 5.624, 11.916], [11.213, 13.688, 14.287], [9.42, 9.949, 8.828], [1.662, 10.205, 7.204], [8.678, 12.038, 2.175], [6.249, 8.113, 8.42], [13.395, 11.305, 9.277], [9.481, 6.716, 9.146], [13.041, 8.611, 3.944], [11.759, 8.588, 11.168], [2.19, 10.65, 0.77], [13.327, 2.04, 0.676], [2.54, 4.064, 6.441], [5.506, 4.189, 2.161], [9.871, 3.205, 6.215], [1.962, 8.779, 4.064], [12.244, 8.3, 7.692], [10.788, 10.213, 0.212], [4.431, 8.561, 1.829], [14.043, 13.045, 1.516], [2.36, 0.539, 0.627], [8.629, 5.063, 3.182], [6.446, 13.105, 4.521], [8.189, 0.208, 6.986], [5.821, 1.829, 9.89], [1.043, 1.663, 3.35], [13.701, 1.927, 9.463], [10.785, 11.937, 11.322], [7.579, 8.418, 11.634], [5.174, 6.204, 13.941], [8.154, 2.075, 12.365], [6.622, 9.769, 4.023], [9.715, 8.775, 3.189], [11.26, 6.054, 5.213], [13.758, 3.844, 12.37], [0.513, 5.348, 3.794], [9.848, 4.434, 14.059], [9.438, 11.375, 5.744], [1.847, 4.025, 0.687], [2.408, 11.006, 10.45], [5.215, 12.109, 1.626], [4.771, 10.253, 13.015], [9.669, 0.228, 4.125], [11.51, 6.539, 1.62], [8.129, 1.894, 1.496], [2.135, 2.16, 11.869], [2.374, 12.749, 3.741], [7.537, 9.007, 0.641], [2.102, 4.208, 8.473], [13.777, 0.037, 12.203]], "Si": [[8.412, 13.2, 5.279], [10.824, 8.396, 9.289], [4.298, 10.388, 0.769], [0.899, 10.17, 9.194], [8.348, 8.245, 8.163], [0.038, 1.974, 11.522], [6.077, 1.671, 12.006], [2.328, 8.903, 1.962], [8.059, 3.238, 14.132], [13.278, 0.039, 0.036], [4.331, 6.042, 11.955], [12.448, 10.652, 11.057], [8.761, 10.745, 0.481], [1.501, 13.988, 2.469], [5.933, 4.264, 0.029], [3.139, 12.431, 9.046], [8.58, 9.614, 4.83], [6.83, 9.795, 13.098], [4.833, 14.27, 10.202], [14.288, 3.783, 8.562], [1.505, 3.89, 12.909], [1.104, 2.094, 1.304], [13.868, 7.167, 8.481], [0.738, 5.082, 5.895], [10.363, 4.77, 1.755], [11.339, 7.442, 3.572], [0.453, 7.462, 3.384], [6.045, 7.519, 10.451], [11.531, 11.815, 13.324], [6.744, 11.643, 2.995], [10.317, 4.322, 4.491], [8.709, 1.57, 5.444], [7.248, 3.239, 2.852]]}}, "run_times": ["melt and quench on a learned NEP in LAMMPS, and an anneal on PET-MAD-S 1.6, 6 runs (100 atoms): 929 to 1,123 s each on 4 vCPUs (AMD EPYC).", "r²SCAN+rVV10 relaxation in VASP, 6 runs (100 atoms): 242 to 3,933 s each on 16 vCPUs (AMD EPYC, Intel Xeon).", "r²SCAN response to a field in VASP, 4 runs (100 atoms): 1,029 to 2,267 s each on 16 vCPUs (AMD EPYC, Intel Xeon).", "r²SCAN+rVV10 force constants in VASP, 4 runs (100 atoms): 466 to 846 s each on 16 vCPUs (AMD EPYC, Intel Xeon).", "r²SCAN+rVV10 elastic constants in VASP, 5 runs (100 atoms): 807 to 1,679 s each on 16 vCPUs (AMD EPYC).", "HSE06 levels in VASP, 4 runs (100 atoms): 115 to 170 s each on 16 vCPUs (AMD EPYC).", "r²SCAN optical spectrum in VASP, 4 runs (100 atoms): 466 to 582 s each on 16 vCPUs (AMD EPYC, Intel Xeon).", "r²SCAN+rVV10 elastic constants in VASP, with no result: 1,084 s on 16 vCPUs (Intel Xeon)."]}